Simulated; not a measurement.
{"formula": "Mg2Ag3Ga4", "space_group": "C2/m", "property": "Bader charges", "method": {"name": "r²SCAN, with Bader's analysis of the density", "program": "our DFT code", "known_error": "In our tests on over 100 crystals, our DFT code's and VASP's mean charges of an element differed by 0.01 e in the median, and by about 0.3 e at most, in perchlorates, where our DFT code's match a calculation with all the electrons."}, "notes": ["Sites are numbered by element in the order of the structure's list, and are given only where an element's atoms differ by 0.05 e or more.", "A Bader charge is not an oxidation state: in a salt it's usually smaller, and in an alloy it also counts how the atoms share the space.", "Our own script averages the atoms' charges, and gives any maximum of the density on a bond between two like atoms of a non-metal or metalloid to those atoms.", "Electrons between the atoms, as in an electride, count as an atom's unless the density has a maximum there."], "structure": {"cell": {"a": 9.368, "b": 4.11, "c": 8.706, "beta": 110.61}, "sites": [["Mg", "4i", 0.3301, 0, 0.7775], ["Ag", "2a", 0, 0, 0], ["Ag", "4i", 0.3347, 0, 0.443], ["Ga", "4i", 0.0059, 0, 0.3362], ["Ga", "4i", 0.339, 0, 0.1171]], "relaxed_in": "r²SCAN", "starting_structure": "a calculated one from the Alexandria database"}, "values": {"mean_charges_e": {"Mg": 1.58, "Ag": -0.55, "Ga": -0.37}, "charges_of_unlike_sites_e": {"Ag1": -0.62, "Ag2": -0.52, "Ga1": -0.28, "Ga2": -0.47}, "mean_basin_volumes_Å3": {"Mg": 6.1, "Ag": 21.3, "Ga": 20.2}}, "ground_state": {"method": "r²SCAN", "program": "our DFT code", "energy_above_hull_meV_per_atom": 68, "magnetic_order": "none"}, "run_times": {"this_property": ["Our DFT code, r²SCAN single point with Bader charges (9 atoms, 576 k-points): 15 s on 16 vCPUs (AMD EPYC)."]}}